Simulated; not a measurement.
{"formula": "In3GaP4", "space_group": "P-43m", "property": "Seebeck coefficient against doping and temperature", "of": {"carriers": "holes"}, "method": {"name": "Boltzmann equation at a constant relaxation time, on r²SCAN's bands with spin–orbit coupling", "program": "The DFT code and BoltzTraP2 26.3.1"}, "notes": ["BoltzTraP2 interpolated the bands from 133 k-points that symmetry leaves distinct, and misses further points near the edges by about 1 meV.", "Each mass is that of one parabolic band with as many holes and the same conductivity or Seebeck coefficient.", "While one sign of carrier conducts, the coefficient depends on how the relaxation time changes with energy, and not on its length. The second set of values has scattering in proportion to the density of states, which in doped crystals missed measurements by more, nearly always falling short, and sometimes had the wrong sign.", "Doping only moves the Fermi level in the static crystal's bands, which is crude at 10²¹ per cm³. Phonon drag and polarons are left out, and whether the crystal can be so doped or so heated isn't calculated.", "The remaining notes are on the crystal's structure and ground state.", "The gap in r²SCAN is typically 20 to 30% too narrow, by our tests."], "caution": "Some of these results are doubtful; see the notes after them.", "values": {"net_doping_per_cm3": [1e+18, 1e+19, 1e+20, 1e+21], "seebeck_coefficient_microvolt_per_K": {"300 K": [530, 336, 165, 48], "600 K": [640, 442, 251, 92], "900 K": [694, 498, 303, 128]}, "seebeck_coefficient_with_scattering_by_density_of_states_microvolt_per_K": {"300 K": [446, 255, 108, 30], "600 K": [567, 371, 191, 60], "900 K": [563, 434, 244, 86]}, "conductivity_over_relaxation_time_1e18_per_ohm_m_s": {"300 K": [0.047, 0.47, 4.7, 49], "600 K": [0.048, 0.48, 4.8, 48], "900 K": [0.048, 0.48, 4.8, 48]}, "undoped_seebeck_coefficient_microvolt_per_K": {"900 K": -392}, "undoped_seebeck_coefficient_with_scattering_by_density_of_states_microvolt_per_K": {"900 K": -628}, "undoped_conductivity_over_relaxation_time_1e18_per_ohm_m_s": {"900 K": 0.0039}, "undoped_carriers_of_each_sign_per_cm3": {"900 K": 1.6e+16}, "fermi_level_below_the_valence_band_top_eV": {"300 K": [-0.09, -0.02, 0.06, 0.25], "600 K": [-0.24, -0.12, 0.02, 0.24], "900 K": [-0.41, -0.23, -0.04, 0.22]}, "conductivity_mass_in_electron_masses": {"300 K": [0.6, 0.61, 0.6, 0.57], "600 K": [0.59, 0.59, 0.59, 0.58], "900 K": [0.59, 0.59, 0.59, 0.59]}, "seebeck_mass_in_electron_masses": {"300 K": [1.3, 1.4, 1.5, 1.6], "600 K": [1.6, 1.6, 1.6, 1.6], "900 K": [1.6, 1.6, 1.6, 1.6]}, "highest_power_factor_over_relaxation_time_1e10_W_per_m_K2_s": {"300 K": 15, "600 K": 43, "900 K": 78}, "doping_at_that_power_factor_per_cm3": {"300 K": 3e+20, "600 K": 5e+20, "900 K": 9e+20}, "seebeck_coefficient_at_that_power_factor_microvolt_per_K": {"300 K": 99, "600 K": 128, "900 K": 135}, "with_a_coefficient_of_at_least_100_microvolt_per_K": {"highest_power_factor_over_relaxation_time_1e10_W_per_m_K2_s": {"300 K": 15}, "doping_at_that_power_factor_per_cm3": {"300 K": 3e+20}, "seebeck_coefficient_at_that_power_factor_microvolt_per_K": {"300 K": 101}}, "gap_of_these_bands_eV": 1.19}, "structure": {"cell": {"a": 5.792}, "sites": [["In", "3c", 0, 0.5, 0.5], ["Ga", "1a", 0, 0, 0], ["P", "4e", 0.2388, 0.2388, 0.2388]], "relaxed_in": "r²SCAN", "starting_structure": "a calculated one from the Alexandria database"}, "ground_state": {"method": "r²SCAN", "program": "dft", "energy_above_hull_meV_per_atom": 19, "magnetic_order": "none"}, "notes_on_the_results": {"notes": ["The bands have a gap of 1.19 eV, against a gap of 1.22 eV without spin–orbit coupling.", "Within 0.3 eV of their top, the valence bands have maxima at Γ (one valley, shared by 2 bands) and at Γ (one valley, 0.10 eV lower).", "At 900 K and light doping, the undoped crystal's own electrons and holes shrink the second set's values, which then hang on the gap.", "The undoped values hang on the gap, and the coefficient above all on the assumption that electrons and holes have the same relaxation time. At 900 K they hold only for a perfect crystal, since a real one's defects can outnumber so few carriers. At 300 and 600 K the gap is too wide for the sums to give them.", "The highest power factor is sought among the dopings of 10¹⁷ to 10²¹ per cm³ that give the coefficient the carriers' own sign, and leave the Fermi level within 0.5 eV of the gap. At 300 K its coefficient is under 100 μV/K in size, so the carriers' own conduction of heat would leave a poor thermoelectric."], "on_the_method": {"known_error": "In our only tests with gaps over 1 eV in r²SCAN, on three oxides and TiCoSb, whose gaps reach 2.2 eV, it fell short of all 14 measured coefficients, typically by a third."}}, "run_times": {"this_property": ["r²SCAN+SOC single point with band energies, 2 runs (8 atoms, 54 k-points): 16 s (bands at 8 k-points) and 22 s (bands at 19 k-points) on 4 vCPUs (AMD EPYC).", "r²SCAN+SOC single point with band energies, 2 runs (8 atoms, 54 k-points, bands at 69 k-points): 17 s each on 16 vCPUs (AMD EPYC).", "BoltzTraP2, band interpolation and Boltzmann transport (8 atoms, 22 bands, 133 irreducible k-points): 15 s on 4 vCPUs (AMD EPYC).", "BoltzTraP2, band interpolation and search for valleys (8 atoms, 22 bands, 133 irreducible k-points): 12 s on 4 vCPUs (AMD EPYC).", "Together these used 13 vCPU-minutes."]}}